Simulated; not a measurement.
{"formula": "YZrRu2", "space_group": "P4/mmm", "property": "plasma frequency and Fermi velocity", "method": {"name": "r²SCAN", "program": "The DFT code and BoltzTraP2 26.3.1", "known_error": "In our tests on 28 metals, its plasma frequencies missed the measured ones by 13% in the median and were mostly too high, most of all in the magnets Fe and FeSn, at 1.7 and 2.6 times the measured."}, "notes": ["BoltzTraP2 interpolated the bands from 256 irreducible k-points. The sums over the Fermi surface are at 300 K, without spin–orbit coupling. The plasma frequency is Drude's, unscreened. All electrons are taken to have one mean free path λ, which isn't calculated. Correlations that make electrons heavier are left out."], "caution": "The crystal's structure or ground state is in some doubt; see the notes after the results.", "values": {"plasma_frequency_eV": 5.73, "rms_fermi_velocity_1e5_m_per_s": 7.75, "resistivity_times_mean_free_path_1e-16_ohm_m2": 12.0, "lowest_plasma_frequency_eV": 5.47, "highest_plasma_frequency_eV": 5.85, "resistivity_times_mean_free_path_along_best_axis_1e-16_ohm_m2": 11.5, "resistivity_times_mean_free_path_along_worst_axis_1e-16_ohm_m2": 13.2}, "structure": {"cell": {"a": 3.308, "c": 6.724}, "sites": [["Y", "1a", 0, 0, 0], ["Zr", "1b", 0, 0, 0.5], ["Ru", "2h", 0.5, 0.5, 0.2697]], "relaxed_in": "r²SCAN", "starting_structure": "a calculated one from the Open Quantum Materials Database"}, "ground_state": {"method": "r²SCAN", "program": "dft", "energy_above_hull_meV_per_atom": 0, "magnetic_order": "none"}, "notes_on_the_results": {"notes": ["The plasma frequency is 5.85 eV in the ab plane and 5.47 along c, with a root mean square of 5.73. On their own k-mesh, these sums have 0.38 states per eV and atom at the Fermi level.", "The resistivity times λ is 11.5 × 10⁻¹⁶ Ω m² in the ab plane and 13.2 along c, with a harmonic mean of 12.0.", "The remaining notes are on the crystal's structure and ground state.", "Learned potentials relaxed some other structures of this formula and put them higher, and DFT didn't calculate them, so one may still be lower."]}, "run_times": {"this_property": ["r²SCAN single point with band energies, 3 runs (4 atoms, 576 k-points): from 8 s (bands at 105 k-points) to 12 s (bands at 320 k-points) on 4 vCPUs, summing to 30 s.", "BoltzTraP2, band interpolation and Boltzmann transport, 2 runs (4 atoms, 5 bands): 12 s (105 irreducible k-points) and 14 s (256 irreducible k-points) on 4 vCPUs (AMD EPYC).", "Together these used 3.7 vCPU-minutes."]}}